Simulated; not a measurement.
{"formula": "Ca2AsCl", "space_group": "C2/c", "property": "band gap", "method": {"name": "HSE06, without phonons or spin–orbit coupling, but for the values that name the coupling", "program": "dft", "known_error": "In our tests on 150 semiconductors to which it gave 1 to 4 eV, HSE06 missed the measured gap by 0.3 eV on average, and was up to about 1 eV too narrow in ionic ones."}, "notes": ["Coordinates of k are in the reciprocal axes of the conventional cell."], "caution": "The crystal's structure or ground state is in some doubt; see the notes after the results.", "values": {"band_gap_eV": 2.04, "gap_type": "direct", "valence_top_at": "Γ", "conduction_bottom_at": "Γ", "least_direct_gap_eV": 2.04, "band_gap_with_spin_orbit_eV": 2.02}, "structure": {"cell": {"a": 8.301, "b": 16.575, "c": 7.323, "beta": 124.73}, "sites": [["Ca", "8f", 0.2187, 0.063, 0.2256], ["Ca", "8f", 0.2368, 0.1882, 0.7249], ["As", "4e", 0, 0.1926, 0.25], ["As", "4e", 0, 0.9325, 0.25], ["Cl", "4e", 0, 0.4443, 0.25], ["Cl", "4e", 0, 0.6808, 0.25]], "relaxed_in": "r²SCAN+rVV10", "starting_structure": "a calculated one from the Alexandria database"}, "ground_state": {"method": "r²SCAN+rVV10", "program": "dft", "energy_above_hull_meV_per_atom": 10, "band_gap_eV": 1.58, "magnetic_order": "none"}, "notes_on_the_results": {"notes": ["The conduction bands are as low at the zone-boundary point k = (0, 1, 0.5), to within 0.01 eV.", "The gap with spin–orbit coupling is HSE06's, less the 0.02 eV that the coupling takes from the gap in r²SCAN on this structure.", "The remaining notes are on the crystal's structure and ground state.", "The crystal lies 10 meV per atom above another structure of this formula, one from our own calculations in space group I4_1/amd."]}, "run_times": {"this_property": ["HSE06 single point with band energies (16 atoms, 24 k-points, bands at 4 k-points): 32 s on 16 vCPUs (Intel Xeon).", "r²SCAN single point (16 atoms, 24 k-points): 14 s on 4 vCPUs (Intel Xeon).", "r²SCAN single point (16 atoms, 108 k-points): 15 s on 16 vCPUs (Intel Xeon).", "r²SCAN single point with band energies (16 atoms, 24 k-points, bands at 44 k-points): 19 s on 16 vCPUs (Intel Xeon).", "r²SCAN single point with band energies (16 atoms, 24 k-points, bands at 10 k-points): 20 s on 4 vCPUs (Intel Xeon).", "r²SCAN+SOC single point with band energies (16 atoms, 24 k-points, with a search for the band edges over many further k-points): 35 s on 16 vCPUs (Intel Xeon).", "Together these used 29 vCPU-minutes.", "Of these, the runs added for a study of the band edges with spin–orbit coupling (methods run: r²SCAN, r²SCAN+SOC) used 21 vCPU-minutes.", "A calculation may also rest on runs that weren't added for it."]}}